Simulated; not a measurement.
{"formula": "Rb2SrMgH6", "space_group": "Fm-3m", "property": "relaxed structure and formation energy", "method": {"name": "r²SCAN", "program": "dft", "known_error": "On compounds other than oxides and halides in our tests, it missed measured formation enthalpies by 0.06 eV per atom and volumes by 1.6% on average. Its competing phases and elements may have used any of our builds. Put on one zero, their energies agreed within 0.13 meV per atom in nine of ten, but about one magnetic run in fifty ended in another state."}, "notes": ["A learned potential took the relaxation's first steps, and DFT finished it. No distortion of lower symmetry was looked for, except any that an order of spins or orbitals brings, so the crystal may be unstable against one.", "The hull is built from a list of measured and predicted phases of these elements, in the same method. Most of those were relaxed by a learned potential and then loosely by DFT, which in a few left the potential's cell as it was.", "The formation energy leaves out zero-point energy, which matters with so much hydrogen.", "The formation energy is relative to bcc Rb, fcc Sr (ferromagnetic in r²SCAN, unlike the real metal; the moments lower that metal by about 8 meV per Sr atom), hcp Mg and H₂ molecules.", "Our list of phases has no other structure of this formula, so none was compared.", "The gap in r²SCAN is typically 20 to 30% too narrow, by our tests."], "structure": {"cell": {"a": 8.829}, "sites": [["Rb", "8c", 0.25, 0.25, 0.25], ["Sr", "4a", 0, 0, 0], ["Mg", "4b", 0.5, 0.5, 0.5], ["H", "24e", 0.2726, 0, 0]], "relaxed_in": "r²SCAN", "before_relaxation": {"source": "a calculated one from the Open Quantum Materials Database", "space_group": "Fm-3m", "cell": {"a": 8.73}, "sites": [["Rb", "8c", 0.25, 0.25, 0.25], ["Sr", "4a", 0, 0, 0], ["Mg", "4b", 0.5, 0.5, 0.5], ["H", "24e", 0.2726, 0, 0]]}}, "values": {"formation_energy_eV_per_atom": -0.385, "energy_above_hull_meV_per_atom": 42, "cohesive_energy_eV_per_atom": 2.29, "band_gap_eV": 3.38, "gap_is_direct": false, "least_direct_gap_eV": 3.72, "density_g_per_cm3": 2.79, "volume_Å3_per_atom": 17.2, "magnetic_order": "none", "dimensions_of_bonding": 3, "is_polar": false, "nearest_neighbours_Å": {"Mg–H": 2.01, "Sr–H": 2.41, "Rb–H": 3.13}, "neighbours": {"Rb": "12 H at 3.13 Å [RbH₁₂ cuboctahedron]", "Sr": "6 H at 2.41 Å [SrH₆ octahedron]", "Mg": "6 H at 2.01 Å [MgH₆ octahedron]", "H": "1 Mg at 2.01 Å, 1 Sr at 2.41 Å and 4 Rb at 3.13 Å"}, "shortest_distances_of_other_pairs_Å": {"Rb–Sr": 3.82, "Rb–Mg": 3.82}, "lowest_mixture_of_other_formulas": [{"formula": "Rb2MgH4", "space_group": "I4/mmm", "share_of_atoms": 0.7, "formation_energy_eV_per_atom": -0.327, "structure_is_by_analogy": true}, {"formula": "SrH2", "space_group": "Pnma", "share_of_atoms": 0.3, "formation_energy_eV_per_atom": -0.661, "structure_is_from": "the Materials Project"}], "energy_above_that_mixture_meV_per_atom": 42}, "notes_on_the_results": {"notes": ["Through its 6 H, Sr shares corners with 6 Mg. Through its 6 H, Mg shares corners with 6 Sr. That count leaves out Rb.", "No moments survive from a start with parallel spins.", "The band gap is indirect, from a point near k = (0.57, 0.57, 0) to X. The least direct gap lies at X. Here k is in the reciprocal axes of the conventional cell."]}, "run_times": {"relaxation_and_ground_state": ["The learned potential PET-MAD, first guess at the structure, which DFT may not use (10 atoms): 10 s on 4 vCPUs (AMD EPYC).", "r²SCAN single point, 2 runs (10 atoms): 5 s (6×6×6 k-mesh) and 6 s (4×4×4 k-mesh, spin-polarised) on 4 vCPUs (Intel Xeon).", "r²SCAN relaxation (10 atoms, 4×4×4 k-mesh, 6 steps): 8 s on 4 vCPUs (Intel Xeon).", "r²SCAN single point with band energies, 3 runs (10 atoms, 4×4×4 k-mesh): from 6 s (bands at 32 k-points) to 8 s (bands at 6 k-points) on 4 vCPUs (Intel Xeon), summing to 20 s.", "Together these used 3.3 vCPU-minutes."]}}